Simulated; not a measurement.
{"formula": "Tm", "space_group": "P6_3/mmc", "property": "optical response and colour of a metal", "method": {"name": "r²SCAN", "program": "our DFT code", "known_error": "In our tests on 21 metals, its reflectance near 633 nm missed the measured one by 4 percentage points in the median, but by 19 to 28 in copper, TiN and AuAl₂, and in an earlier test by 38 in VN."}, "notes": ["The spectrum is that of independent particles, without local fields or spin–orbit coupling. The free electrons' damping isn't calculated, but taken as 0.1 eV. The transitions between bands are smeared by 0.1 eV, and their lifetimes, which would smooth peaks and dips, are left out.", "A reflectance is a flat surface's at normal incidence, and the colour is that of its mirror reflection in daylight. They and ε are means over polarisations. The film is free-standing and has that mean ε, and the sunlight is AM1.5G. The sphere is far smaller than the wavelength, and a value for a range is a mean over photon energy.", "These are the figures of the magnetic order that is given, and can change much with that order. The plasma energy and colour can be far off if the moments are false. The 4f electrons of Tm are held in the core, so every transition from or to them is missing.", "The lowest plasmon is taken as the first energy at which ε₁ rises through zero with an ε₂ under 2, or under 5 if that zero is sharp. The strongest peak of energy loss can lie far higher.", "The remaining notes are on the crystal's structure and ground state.", "Tm is calculated as trivalent, with its 4f electrons held in the core, so their moment and levels are left out. Its PAW file is pslibrary's, regenerated with an added f projector that was set by agreement with VASP.", "r²SCAN can give a metal moments that are too large, or that the real one lacks, and can choose the wrong order."], "values": {"unscreened_plasma_energy_of_free_electrons_eV": 3.44, "least_unscreened_plasma_energy_over_polarisations_eV": 3.21, "polarisation_of_plasmon_and_onset": "along c", "lowest_plasmon_eV": 7.44, "interband_onset_eV": null, "reflectance_percent": {"450 nm": 53, "550 nm": 54, "633 nm": 50, "650 nm": 50}, "permittivity_at_633_nm": {"ε1": 2.4, "ε2": 18}, "interband_ε2": {"0.5 eV": 24, "0.75 eV": 22, "1 eV": 21, "1.25 eV": 22, "1.5 eV": 20, "2 eV": 18, "3 eV": 14, "5 eV": 3.1}, "colour_CIELAB": {"L*": 77, "a*": -3, "b*": -1, "C*": 3}, "sunlight_absorbed_by_an_opaque_piece_percent": 47, "daylight_through_a_10_nm_film_percent": 24, "width_of_hyperbolic_range_eV": 0.0, "absorption_of_a_small_sphere_in_water_um2_per_um3": {"400 to 700 nm": 16, "700 to 1350 nm": 6.0}, "mean_interband_ε2_from_800_to_2500_nm": 22}, "structure": {"cell": {"a": 3.529, "c": 5.669}, "sites": [["Tm", "2c", "1/3", "2/3", 0.25]], "relaxed_in": "r²SCAN", "starting_structure": "a measured one from the Crystallography Open Database"}, "ground_state": {"method": "r²SCAN", "program": "our DFT code", "energy_above_hull_meV_per_atom": 0, "magnetic_order_without_4f_moments": "ferromagnetic"}, "notes_on_the_results": {"notes": ["The free electrons' plasma energy is 3.44 eV (3.2 across c and 3.9 along c). The plasmon is given for light polarised along c, where the crystal conducts best. That polarisation's ε₁ first rises through zero at 0.73 eV, but with an ε₂ of 17 that is too damped to count as a plasmon. The lowest zero that is sharp, or has little loss, is the plasmon at 7.44 eV. By axis, the lowest plasmons are: none under 8 eV (a zero at 0.87 eV is too damped) across c and 7.44 eV (a zero at 0.73 eV is too damped) along c.", "Up to 8 eV, the mean ε₂ of the transitions between bands has local peaks of 24 at 0.6 eV and 4.4 at 6.0 eV. For light polarised along c, the ε₂ of the transitions between bands is already over 1 at 0.3 eV, the lowest energy that is looked at, so no onset is given. A clear window, in which it stays under 1 just above the plasmon, is looked for only where the plasmon lies under 5 eV.", "At 633 nm, depending on the polarisation, it reflects 49% across c and 52% along c, a contrast of 3 points.", "Between 0.5 and 5 eV, a small sphere of it in water absorbs with its most prominent peak at 4.54 eV, where its cross-section for each volume is 120 μm² per μm³ and ε is −2.8 + 3.4i for the polarisation that absorbs most. The sphere's plasmon needs ε₁ near −3.5 and a small ε₂.", "From 7.45 eV to 8 eV, the highest that is looked at, ε₁ is negative for one polarisation and positive for another, and that is the widest of several such stretches. But to count as hyperbolic it has to be larger in size than ε₂ in both, and no such range is 0.05 eV wide. Within that stretch it comes nearest at 7.72 eV, where ε is −0.49 + 2.6i across c and 0.48 + 1.5i along c."]}, "run_times": {"this_property": ["Our DFT code, r²SCAN single point with independent-particle optics (2 atoms, 4,332 k-points, 28 empty bands, spin-polarised): 4.0 min on 4 vCPUs (AMD EPYC)."]}}